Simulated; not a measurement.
{"formula": "Hf4Co4Si7", "space_group": "I4/mmm", "property": "electric field gradients and quadrupole couplings", "method": {"name": "r²SCAN", "program": "dft", "known_error": "In our tests on 74 crystals, 83 quadrupole couplings of various elements lay typically 10% from the measured ones, and within 25% four times in five, though small ones can be far off."}, "notes": ["The gradients are for atoms at rest. Vzz is the tensor's principal value of largest size. A coupling is the size of eQVzz/h, for the isotope's tabulated quadrupole moment Q (Stone, IAEA, INDC(NDS)-0833, 2021). A site's number counts its element's sites in the structure's order.", "Spin–orbit coupling is left out, which can move the gradients at and beside Hf. In our tests it moved some heavy elements' by next to nothing, and Bi's in Bi₂Se₃ by over half."], "caution": "Some of these results are doubtful; see the notes after them.", "structure": {"cell": {"a": 12.778, "c": 5.001}, "sites": [["Hf", "8h", 0.3624, 0.3624, 0], ["Hf", "8i", 0.1968, 0, 0], ["Co", "16k", 0.1479, 0.6479, 0.25], ["Si", "4e", 0, 0, 0.2489], ["Si", "8h", 0.2107, 0.2107, 0], ["Si", "8i", 0.4079, 0, 0], ["Si", "8j", 0.1971, 0.5, 0]], "relaxed_in": "r²SCAN", "starting_structure": "a calculated one from the Materials Project"}, "values": {"sites": {"Hf1": {"Vzz_1e21_V_per_m2": 5.87, "asymmetry": 0.43, "isotope": "177Hf", "quadrupole_coupling_size_MHz": 478, "highest_NQR_line_MHz": 101}, "Hf2": {"Vzz_1e21_V_per_m2": 8.41, "asymmetry": 0.27, "isotope": "177Hf", "quadrupole_coupling_size_MHz": 686, "highest_NQR_line_MHz": 146}, "Co": {"Vzz_1e21_V_per_m2": -2.78, "asymmetry": 0.83, "Vzz_axis": "at right angles to c", "isotope": "59Co", "quadrupole_coupling_size_MHz": 28.2, "highest_NQR_line_MHz": 5.6}, "Si1": {"Vzz_1e21_V_per_m2": 3.52, "asymmetry": 0.0}, "Si2": {"Vzz_1e21_V_per_m2": 2.3, "asymmetry": 0.97}, "Si3": {"Vzz_1e21_V_per_m2": 4.85, "asymmetry": 0.37}, "Si4": {"Vzz_1e21_V_per_m2": -3.67, "asymmetry": 0.38}}}, "ground_state": {"method": "r²SCAN", "program": "dft", "energy_above_hull_meV_per_atom": 0, "magnetic_order": "none"}, "notes_on_the_results": {"notes": ["By Löwdin's projections, Co's d orbitals hold 8.02 electrons, and dxy + dx²−y² − (dxz + dyz)/2 − dz² is −0.14, with z along the axis of Vzz. These counts move charge from anions to cations, so they compare only between sites with like neighbours, and to about 0.03 electron. A positive imbalance makes Vzz more positive, but uneven p orbitals, which aren't counted, often outweigh it.", "At Hf1, Hf2, Si1, Si2, Si3 and Si4, a coarser mesh of k-points may change the gradient by up to a quarter, or by 0.04 × 10²¹ V/m² where it is small.", "Where the asymmetry is near 1, Vzz's sign and axis say little."]}, "run_times": {"this_property": ["r²SCAN single point with electric field gradients, 2 runs (30 atoms): 19 s (320 k-points) and 23 s (160 k-points) on 16 vCPUs (AMD EPYC).", "r²SCAN single point (30 atoms, 320 k-points): 39 s on 16 vCPUs (AMD EPYC).", "Together these used 22 vCPU-minutes."]}}